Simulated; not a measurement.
{"formula": "HfTi2", "space_group": "P-62m", "property": "relaxed structure and formation energy", "method": {"name": "r²SCAN", "program": "dft", "known_error": "On alloys and other crystals with few anions or none in our tests, it missed measured formation enthalpies by 0.05 eV per atom and volumes by 1.5% on average. Its competing phases and elements may have used any of our builds. Put on one zero, their energies agreed within 0.13 meV per atom in nine of ten, but about one magnetic run in fifty ended in another state."}, "notes": ["A learned potential took the relaxation's first steps, and DFT finished it. No distortion of lower symmetry was looked for, except any that an order of spins or orbitals brings, so the crystal may be unstable against one.", "The values with spin–orbit coupling rest on a further run, with no atom moved. All the others leave it out.", "The hull is built from a list of measured and predicted phases of these elements, in the same method. Most of those were relaxed by a learned potential and then loosely by DFT, which in a few left the potential's cell as it was.", "In our tests the cohesive energies of 22 transition metals missed by 0.4 eV per atom on average, and a compound carries its elements' errors in proportion.", "The states at the Fermi level are averaged over about 0.1 eV.", "A label such as Ti1 counts that element's sites, in the structure's order.", "The formation energy is relative to hcp Hf and ω-Ti (lower in r²SCAN than its usual form)."], "caution": "Some of these results are doubtful; see the notes after them.", "values": {"formation_energy_eV_per_atom": 0.045, "energy_above_hull_meV_per_atom": 62, "cohesive_energy_eV_per_atom": 5.2, "band_gap_eV": 0.0, "states_at_fermi_level_per_eV_per_atom": 0.77, "unenhanced_sommerfeld_coefficient_mJ_per_K2_per_mol_of_atoms": 1.81, "density_g_per_cm3": 7.97, "volume_Å3_per_atom": 19.04, "magnetic_order": "none", "formation_energy_with_spin_orbit_eV_per_atom": 0.041, "band_gap_with_spin_orbit_eV": 0.0, "states_at_fermi_level_with_spin_orbit_per_eV_per_atom": 0.77, "dimensions_of_bonding": 3, "is_polar": false, "nearest_neighbours_Å": {"Ti–Ti": 2.88, "Hf–Ti": 2.98}, "neighbours": {"Hf": "9 Ti (6 at 2.98 and 3 at 3.04 Å) and 3 Hf at 3.04 Å [anticuboctahedron]", "Ti1": "6 Ti at 2.90 Å and 6 Hf at 3.04 Å [anticuboctahedron]", "Ti2": "8 Ti (2 at 2.88, 2 at 2.90 and 4 at 3.13 Å) and 4 Hf at 2.98 Å [anticuboctahedron]"}, "lowest_mixture_of_other_formulas": [{"formula": "Ti", "share_of_atoms": 0.667}, {"formula": "Hf", "share_of_atoms": 0.333}], "energy_above_that_mixture_meV_per_atom": 45}, "structure": {"cell": {"a": 5.273, "c": 4.744}, "sites": [["Hf", "2c", "1/3", "2/3", 0], ["Ti", "1a", 0, 0, 0], ["Ti", "3g", 0.3158, 0, 0.5]], "relaxed_in": "r²SCAN", "before_relaxation": {"source": "a calculated one from the Open Quantum Materials Database", "space_group": "P-62m", "cell": {"a": 5.268, "c": 4.724}, "sites": [["Hf", "2c", "1/3", "2/3", 0], ["Ti", "1a", 0, 0, 0], ["Ti", "3g", 0.3137, 0, 0.5]]}}, "notes_on_the_results": {"notes": ["The crystal lies 62 meV per atom above another structure of this formula, one from OQMD in space group P6/mmm. That structure has a formation energy of −0.017 eV per atom and 19.1 Å³ per atom, and is listed with 3 atoms in its primitive cell. On its own mesh of k-points, that structure's gap is zero in r²SCAN.", "No lower state came from starting with parallel or opposed spins."]}, "run_times": {"relaxation_and_ground_state": ["The learned potential PET-MAD, first guess at the structure, which DFT may not use (6 atoms): 9 s on 4 vCPUs (AMD EPYC).", "r²SCAN single point, 11 runs: from 9 s (6 atoms, 392 k-points, light settings) to 49 s (6 atoms, 392 k-points, spin-polarised, light settings) on 4 vCPUs, summing to 4.5 min.", "r²SCAN single point, 2 runs (12 atoms, 192 k-points, spin-polarised, light settings): 32 s each on 16 vCPUs (Intel Xeon).", "r²SCAN relaxation (6 atoms, 392 k-points, 5 steps): 18 s on 4 vCPUs (Intel Xeon).", "r²SCAN single point with band energies (6 atoms, 576 k-points, bands at 188 k-points): 22 s on 4 vCPUs (Intel Xeon).", "r²SCAN single point with density of states (6 atoms, 6×6×6 k-mesh, 12×12×12 k-mesh for the density of states): 16 s on 4 vCPUs (Intel Xeon).", "r²SCAN+SOC single point with density of states (6 atoms, 6×6×6 k-mesh, 12×12×12 k-mesh for the density of states): 28 s on 16 vCPUs (Intel Xeon).", "Together these used 47 vCPU-minutes."]}}